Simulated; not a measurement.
{"formula": "MgTe2O5", "space_group": "Pbcn", "property": "spin–orbit splittings at the band edges", "method": {"name": "r²SCAN with spin–orbit coupling", "program": "dft", "known_error": "In our tests on 11 semiconductors with no atom heavier than tellurium, r²SCAN's split-off energies were typically 5% under the measured ones (in Carrier and Wei, arXiv:cond-mat/0403409), while its gaps are usually too narrow, and its spin splittings have had only one test against measurement (Sakano et al., arXiv:1205.3005)."}, "notes": ["The bands, and so the gap, were made self-consistent with spin–orbit coupling, with no atom moved.", "The crystal has an inversion, which with time reversal keeps every level twofold, so no band's spins are split.", "The remaining notes are on the crystal's structure and ground state.", "The gap in r²SCAN is typically 20 to 30% too narrow, by our tests."], "values": {"r²SCAN_gap_without_the_coupling_eV": 2.74, "r²SCAN_gap_with_the_coupling_eV": 2.69, "valence_top_at": "Γ", "conduction_bottom_at": "Γ", "valence_spin_splitting_meV": 0, "valence_spin_splitting_coefficient_α_eV_Å": 0, "conduction_spin_splitting_meV": 0, "conduction_spin_splitting_coefficient_α_eV_Å": 0}, "structure": {"cell": {"a": 7.291, "b": 10.697, "c": 5.988}, "sites": [["Mg", "4c", 0, 0.0574, 0.25], ["Te", "8d", 0.1347, 0.3455, 0.009], ["O", "4c", 0, 0.4372, 0.25], ["O", "8d", 0.1485, 0.066, 0.5504], ["O", "8d", 0.1897, 0.2051, 0.1832]], "relaxed_in": "r²SCAN", "starting_structure": "a measured one from the Crystallography Open Database"}, "ground_state": {"method": "r²SCAN", "program": "dft", "energy_above_hull_meV_per_atom": 10, "magnetic_order": "none"}, "notes_on_the_results": {"notes": ["Without the coupling, neither edge is a threefold level that lies clear of the other bands, so no split-off energy is given."]}, "run_times": {"this_property": ["r²SCAN+SOC single point with band energies (32 atoms, 24 k-points, with a search for the band edges over many further k-points): 38 s on 16 vCPUs (AMD EPYC)."]}}